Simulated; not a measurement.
{"formula": "InP", "crystal": "InP", "space_group": "F-43m", "property": "how much a point defect lowers the lattice thermal conductivity", "of": {"defect": "O between the atoms", "charge": 0, "unpaired_electrons": 0, "masses_amu": {"O": 16.0}, "1e20_per_cm3_as_percent_of_the_atoms": 0.26}, "series": ["Defects between the atoms in InP, at a charge of 0, as scatterers of heat", "O between the atoms in InP, at each charge, as a scatterer of heat", "O between the atoms in different crystals, at a charge of 0, as a scatterer of heat"], "method": {"programs": "VASP 6.6.1 for the forces, phono3py 4.13 for three-phonon scattering and the Boltzmann equation, FourPhonon 1.3 for four-phonon scattering, and our own scripts for the sum over the three lowest branches, isotope scattering (by Tamura's formula), relaxations, force constants and T-matrix", "steps": ["The defect's spin and starting structure were taken from a separate search of ours in VASP, among several structures. By that search's energies in r²SCAN+rVV10, set against HSE06's band edges, this is its stable charge for Fermi levels from 0 to 1.42 eV above the valence-band top, in a gap of 1.42 eV.", "It was relaxed in r²SCAN in supercells of 64 and 216 sites, and from r²SCAN's structure in HSE06 and in PBEsol in 64, each at that method's own lattice constants. Since one k-point can distort a defect in the small supercell, r²SCAN relaxed it there with 4 symmetric ones, and the force that one alone then leaves was taken out of the other two methods' relaxations. Its distances and stretching constants are given for the large supercell in r²SCAN, and for the small one in the other two.", "In each of those, force constants were calculated for the guest and its first neighbours, and for any far-moved or spin-bearing atoms and their neighbours, by moves of ±0.02 Å, with symmetry used for equivalent atoms. In r²SCAN's small supercell that was done for the nearest 16 atoms, out to about the second neighbours, and every method takes the outer ones' part from there. HSE06 and PBEsol take the change from the small supercell to the large one from r²SCAN. Further out, to about 12 Å, the change in the force constants comes from the defect's strain and the pure crystal's third-order constants.", "Each phonon's rate of scattering is the T-matrix's, which holds to all orders for one defect in an endless crystal (after Mingo and others, 2010). It's averaged over the defect's orientations, multiplied by the concentration, and added to the phonon's other rates. A rate that is given for a frequency is a weighted mean over the phonons within about 12% of it, each scaled to it as the fourth power (or within about 20% and as the square, for the pure crystal's). So near a sharp resonance it can be far from the rate at that very frequency. Mass and bonds interfere, so their separate parts don't add up to the whole. A resonance here is a frequency at which one scattering channel's phase shift rises through an odd multiple of π/2, where that channel scatters as strongly as it can. It may be sharp or very broad, and is counted only if the shift goes on by at least 0.1π before it falls back. The shifts are found with the crystal's spectrum smoothed over about 0.2% of its highest frequency, so a resonance that needs a sharper feature of that spectrum, such as a flat band's edge, isn't counted. In 200 tests on coarser grids of frequencies and wavevectors, 96% gave the same result within 3%. In the others the lowest resonance moved by up to 60%, or was found on only one grid.", "The pure crystal was relaxed in each method, at 0 K and with no thermal expansion. HSE06's was relaxed in r²SCAN with the hybrid's change in the forces and stress added, as found in a supercell of 64 atoms.", "Its harmonic force constants come from moving each atom by ±0.02 Å, in r²SCAN in a supercell of 216 atoms. HSE06's and PBEsol's are those, plus the method's own difference from r²SCAN in 64 atoms. Each supercell has one k-point, away from Γ, and a cutoff of 420 eV. The host's In has its d shell in the PAW core. The dipoles' long-range part has VASP's Born charges in PBEsol, and the electronic permittivity in r²SCAN from our DFT code. It's multiplied by 1.01 in HSE06 and 0.87 in PBEsol, as fitted to their distant force constants.", "Its third- and fourth-order constants were fitted to the forces in small, randomly shaken supercells, in r²SCAN and in PBEsol. HSE06 has no fit of its own. It takes r²SCAN's, with the third order multiplied by 1.04, the ratio of the two methods' cubic forces in one shaken supercell.", "The conductivity is the lattice's alone, with three-phonon, four-phonon and natural isotope scattering, and is a mean over directions unless one is named. Relaxation times were summed over a mesh of 29,791 wavevectors, except in the three lowest branches, which our own script summed over 6,000 distinct ones that crowd towards Γ. There the three- and four-phonon rates are interpolated, with the three-phonon ones near Γ calculated on meshes two and four times as fine. For longer waves than were calculated, both are taken to fall as the square of the frequency. What the full solution of the Boltzmann equation adds to the relaxation times' result was taken from a mesh of 9,261 wavevectors, and the tunnelling between branches was added."], "known_error": "This method missed our pass mark against measurements at 300 K. For 11 impurities that give few free carriers, r²SCAN's added thermal resistivity is typically off by a factor of 1.6, either way, where the mark was 1.5. The worst three are off by 2.5 to 3, and the conductivity itself typically by 22%. Of 21 pairs of their samples that differ clearly, 15 are in the right order. A twelfth impurity gave no result. No interstitial is in that check. The change in the force constants is cut off beyond the nearest atoms, in every method alike. Against r²SCAN's own forces for a frozen sound wave, on ten dopants, that put the bonds' part of the scattering off by about 10% in the middle of the acoustic band, and by a typical factor of 1.5 (2.7 at worst) at the lowest frequencies tested, either way. Against published calculations of 12 defects, r²SCAN's added resistivity is within 40% for nine. For three shallow dopants it's about two to four times smaller than theirs, which we haven't explained."}, "results": {"r²SCAN": {"mean_conductivity_at_300_K_W_per_m_K": {"pure": 63.4, "1e17 per cm³": 63.2, "1e18 per cm³": 61.1, "1e19 per cm³": 49.2, "1e20 per cm³": 25.4, "1e21 per cm³": 10.5}, "defects_per_cm3_that_lower_it_by": {"a tenth": 3.2e+18, "half": 5.4e+19}, "with_1e20_defects_per_cm3": {"fall_at_300_K_percent": 60, "added_thermal_resistivity_at_300_K_m_K_per_kW": 24, "conductivity_at_300_K_with_part_of_the_scattering_W_per_m_K": {"the change of the bonds alone, as if the guest had no mass": 26.0}, "other_conductivities_W_per_m_K": {"at 200 K": {"pure": 114, "with_defects": 34.6}, "at 400 K": {"pure": 41.8, "with_defects": 20.2}, "at 600 K": {"pure": 23.1, "with_defects": 14.1}, "with boundaries that limit free paths to 20 nm, at 300 K": {"pure": 5.05, "with_defects": 3.93}, "with boundaries that limit free paths to 100 nm, at 300 K": {"pure": 14.2, "with_defects": 8.62}, "with boundaries that limit free paths to 1000 nm, at 300 K": {"pure": 36.9, "with_defects": 15.9}}, "below_which_half_of_the_heat_is_carried_by_relaxation_times_at_300_K": {"frequency_THz": {"pure": 1.5}, "free_path_nm": {"pure": 620}}, "mean_scattering_rates_of_phonons_at_300_K_per_ns": {"0.5 THz": {"by_the_defects": 0.051, "by_their_bonds_alone": 0.042, "in_the_pure_crystal": 1.2}, "1 THz": {"by_the_defects": 30, "by_their_bonds_alone": 43, "in_the_pure_crystal": 5.0}, "1.5 THz": {"by_the_defects": 26, "by_their_bonds_alone": 24, "in_the_pure_crystal": 5.9}, "2 THz": {"by_the_defects": 46, "by_their_bonds_alone": 44, "in_the_pure_crystal": 20}}}, "lowest_resonance": {"frequency_THz": 0.9}, "the_guest's_neighbours": [{"to": "1 P", "distance_Å": 1.57, "stretching_constant_eV_per_Å2": 30.3}, {"to": "1 In", "distance_Å": 2.09, "stretching_constant_eV_per_Å2": 10.2}, {"to": "1 In", "distance_Å": 2.95, "stretching_constant_eV_per_Å2": 0.4}, {"to": "1 P", "distance_Å": 3.29, "stretching_constant_eV_per_Å2": 1.2}, {"to": "1 P", "distance_Å": 3.38, "stretching_constant_eV_per_Å2": 1.1}], "principal_stiffnesses_against_moving_that_atom_alone_eV_per_Å2": {"O": [0.8, 4.0, 42.3]}}, "HSE06": {"mean_conductivity_at_300_K_W_per_m_K": {"pure": 70.2, "1e17 per cm³": 69.8, "1e18 per cm³": 67.1, "1e19 per cm³": 52.5, "1e20 per cm³": 26.4, "1e21 per cm³": 10.9}, "defects_per_cm3_that_lower_it_by": {"a tenth": 2.6e+18, "half": 4.5e+19}, "with_1e20_defects_per_cm3": {"fall_at_300_K_percent": 62, "added_thermal_resistivity_at_300_K_m_K_per_kW": 24, "conductivity_at_300_K_with_part_of_the_scattering_W_per_m_K": {"the change of the bonds alone, as if the guest had no mass": 27.7}, "other_conductivities_W_per_m_K": {"at 200 K": {"pure": 124, "with_defects": 35.8}, "at 400 K": {"pure": 46.4, "with_defects": 21.1}, "at 600 K": {"pure": 26.5, "with_defects": 15.0}, "with boundaries that limit free paths to 20 nm, at 300 K": {"pure": 5.17, "with_defects": 3.98}, "with boundaries that limit free paths to 100 nm, at 300 K": {"pure": 14.8, "with_defects": 8.74}, "with boundaries that limit free paths to 1000 nm, at 300 K": {"pure": 39.8, "with_defects": 16.1}}, "below_which_half_of_the_heat_is_carried_by_relaxation_times_at_300_K": {"frequency_THz": {"pure": 1.6}, "free_path_nm": {"pure": 690}}, "mean_scattering_rates_of_phonons_at_300_K_per_ns": {"0.5 THz": {"by_the_defects": 0.043, "by_their_bonds_alone": 0.036, "in_the_pure_crystal": 1.1}, "1 THz": {"by_the_defects": 76, "by_their_bonds_alone": 11, "in_the_pure_crystal": 4.9}, "1.5 THz": {"by_the_defects": 26, "by_their_bonds_alone": 23, "in_the_pure_crystal": 4.6}, "2 THz": {"by_the_defects": 47, "by_their_bonds_alone": 46, "in_the_pure_crystal": 17}}}, "lowest_resonance": {"frequency_THz": 0.96}, "the_guest's_neighbours": [{"to": "1 P", "distance_Å": 1.57, "stretching_constant_eV_per_Å2": 31.6}, {"to": "1 In", "distance_Å": 2.07, "stretching_constant_eV_per_Å2": 10.8}, {"to": "1 In", "distance_Å": 2.93, "stretching_constant_eV_per_Å2": 0.4}, {"to": "1 P", "distance_Å": 3.31, "stretching_constant_eV_per_Å2": 1.2}, {"to": "1 P", "distance_Å": 3.32, "stretching_constant_eV_per_Å2": 1.2}], "principal_stiffnesses_against_moving_that_atom_alone_eV_per_Å2": {"O": [0.8, 3.4, 45.5]}}, "PBEsol": {"no_result": "Its distortion in PBEsol is much like r²SCAN's, but turned or mirrored. So the force constants that PBEsol takes from r²SCAN don't fit its own, and no values are given."}}, "agreement": "At 300 K, 1e20 of these defects per cm³ lower the mean conductivity by 60% in r²SCAN and 62% in HSE06. So the methods agree closely on the added resistivity, whose largest value is 1.00 times the smallest. The lowest resonance is at 0.9 THz in r²SCAN and 0.96 THz in HSE06.", "structure": {"host": {"cell_in_Å": {"r²SCAN": {"a": 5.947}, "HSE06": {"a": 5.922}, "PBEsol": {"a": 5.932}}, "sites_in_r²SCAN": [["In", "4a", 0.0, 0.0, 0.0], ["P", "4c", 0.25, 0.25, 0.25]], "starting_structure": "a measured one from the Crystallography Open Database"}, "the_guest's_place_in_r²SCAN_as_fractions_of_the_cell": [0.554, 0.307, 0.827], "nearby_atoms_in_r²SCAN_in_Å_from_the_guest_with_x_along_a_and_y_in_the_plane_of_a_and_b": [["O", 0.0, 0.0, 0.0], ["P", 1.28, -0.6, -0.7], ["In", -0.65, 1.46, 1.35], ["In", -0.27, -2.02, -2.14], ["P", -1.92, -0.32, 2.65], ["P", -1.91, 2.75, -0.44], ["In", 2.71, -1.88, 1.01], ["In", 2.68, 1.13, -1.98], ["P", -1.78, -3.3, -0.48], ["In", -3.25, -1.79, 1.01], ["P", -1.78, -0.36, -3.42], ["P", 1.2, 2.69, 2.57], ["In", -3.26, 1.13, -1.91], ["P", 1.16, -3.29, 2.52], ["In", -0.32, -1.81, 4.02], ["P", 1.15, 2.64, -3.41], ["In", -0.32, 4.14, -1.93]]}, "notes": {"on all the methods": ["These values are for this defect alone, spread at random, with no clusters or precipitates. The higher concentrations may be far more than the crystal can dissolve.", "Spin–orbit coupling is left out.", "In r²SCAN, the added resistivity at 1e20 per cm³ changes by 1.8% without the finest mesh of wavevectors, by relaxation times, and by 0.59% if the second neighbours' own force constants come from the strain alone.", "The pure crystal's own force constants and scattering rates were calculated once beforehand, in 161 core-hours, which the runs below leave out."], "on r²SCAN": ["The guest is held so loosely that it would move by 0.41 Å (root mean square) along its softest direction at 300 K, against 0.10 Å in the pure crystal. Harmonic force constants describe that poorly, so these values are rough."], "on HSE06": ["The guest is held so loosely that it would move by 0.40 Å (root mean square) along its softest direction at 300 K, against 0.10 Å in the pure crystal. Harmonic force constants describe that poorly, so these values are rough."]}, "run_times": ["r²SCAN relaxation in VASP, 4 runs (65 to 217 atoms): 647 to 1,556 s each on 32 vCPUs (AMD EPYC, Intel Xeon).", "r²SCAN relaxation in VASP (65 atoms): 86 s on 16 vCPUs (AMD EPYC).", "r²SCAN force constants in VASP, 2 runs (65 atoms): 1,289 to 2,614 s each on 16 vCPUs (AMD EPYC).", "the change in the force constants, and the supercell's stability, 4 runs: 1 to 3 s each on 4 vCPUs (AMD EPYC, Intel Xeon).", "r²SCAN force constants in VASP, 9 runs (217 atoms): 1,157 to 2,663 s each on 32 vCPUs (AMD EPYC, Intel Xeon).", "the T-matrix, and the Boltzmann equation in phono3py, 3 runs: 313 to 413 s each on 16 vCPUs (AMD EPYC).", "the scattering's phase shifts, for any resonances, 3 runs: 81 to 83 s each on 16 vCPUs (AMD EPYC).", "HSE06 relaxation in VASP (65 atoms): 686 s on 16 vCPUs (AMD EPYC).", "HSE06 force constants in VASP, 3 runs (65 atoms): 1,779 to 2,501 s each on 16 vCPUs (AMD EPYC, Intel Xeon).", "PBEsol relaxation in VASP (65 atoms): 121 s on 16 vCPUs (AMD EPYC).", "PBEsol force constants in VASP (65 atoms): 762 s on 16 vCPUs (Intel Xeon)."]}